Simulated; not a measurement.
{"material": "AlN with Zr on 6.25% of the cation sites and compensating vacancies on 2.08% of the cation sites, as a (0001) film at -3% biaxial strain", "series": ["AlN with 3 X on cation sites and 1 cation vacancy, in a cell of 48 formula units, as a film at -3% strain: the element X changes", "AlN with 3 Zr on cation sites and 1 cation vacancy, in a cell of 48 formula units, as a film: the strain changes"], "method": "Plane-wave PAW DFT in our DFT code, with static nuclei, in a neutral periodic cell of 48 formula units, Al44Zr3N48. Structures were searched with the learned potential PET-MAD, which also proposed the steps, and relaxed on r²SCAN+rVV10's forces at the k-point (¼, ¼, ¼). Values in r²SCAN, PBEsol and LDA are each relaxed again in that functional, on its own lattice, and HSE06's are single points on the r²SCAN+rVV10 structures. Energies, gaps and charges are taken on four k-points that include Γ, after a search for lower electronic states, which also tries spin in the main method, and in the others if the gap is narrow. A gap is between the last filled and the first empty level there, a defect's included. The smooth cutoff is centred at 570 eV, or 510 eV in HSE06. The film is a bulk cell with no surfaces, whose plane is held at this strain from the same composition's stress-free wurtzite phase (positive is tensile). Its height is free. The cations are in one fixed quasi-random arrangement. Coordinations are Hoppe's effective ones, with their weighted bond lengths. PET-MAD tried each compensating vacancy or guest anion on each site in turn, separately in each stress-free phase. The layered structure is the wurtzite's own cell, relaxed with each column's mean buckling held at zero, so it needn't be a minimum. Two cells' levels are lined up by the mean electrostatic potential at their N atoms. There is no vibrational, surface or interface energy.", "known_errors": ["The checks against measurements give mean differences, for r²SCAN+rVV10 unless another method is named. Our marks were set beforehand. A value's is in brackets, and changes between compositions or stresses have to be within 50% of their size, with 80% going the right way.", "The lattice constant a, against AlScN and GaScN films: 0.8% off on 13 values (mark 1%); the changes are 31% off; 9 of 9 go the right way. This met our marks.", "The ratio c/a, against AlScN, AlBN, GaScN and ZnMgO films: 0.9% off on 20 values (mark 1.5%); the changes are 33% off; 12 of 12 go the right way. This met our marks.", "The HSE06 gap, against AlScN, AlBN, AlYN and ZnMgO films: 12% off on 13 values (mark 10%); the changes are 39% off; 7 of 8 go the right way. This missed our marks.", "The dopant's share past which rock salt is lower than wurtzite, against where it first appears in films: 33% off on 4 values (mark 25%). This missed our marks. It's 49% against 35 to 40% in AlScN, 37% against 58% in ZnMgO, and 19% against 30% in AlCrN.", "Other dopants weren't checked, nor the effects of vacancies or strain.", "VASP's r²SCAN+rVV10 differs by 1% on 7 energies (of 339 meV per formula unit on average).", "In undoped crystals, on 33 energies (of 350 meV per formula unit on average), the differences from the RPA are 3% for r²SCAN+rVV10, 5% for r²SCAN, 9% for PBEsol, 6% for LDA and 4% for HSE06.", "A doped cell's stress-free phases are searched twice, the second time harder. So a lower form may remain.", "Another quasi-random arrangement of the dopants changed 36 energies between phases by 5% on average, and 27 meV per formula unit at most."], "energy_over_the_wurtzite_phase_meV_per_formula_unit": {"layered hexagonal (held flat)": {"r²SCAN+rVV10": 551.0, "r²SCAN": 551.4, "PBEsol": 510.5, "LDA": 524.6, "HSE06": 543.0, "methods_agree_on_the_sign": "yes"}}, "lowest_of_these": {"r²SCAN+rVV10": "wurtzite", "r²SCAN": "wurtzite", "PBEsol": "wurtzite", "LDA": "wurtzite", "HSE06": "wurtzite"}, "changes": {"from": "AlN with Zr on 6.25% of the cation sites and compensating vacancies on 2.08% of the cation sites, as a (0001) film at 0% biaxial strain", "the layered hexagonal (held flat) phase's energy over the wurtzite phase's, in meV per formula unit": {"r²SCAN+rVV10": 223.4, "r²SCAN": 217.8, "PBEsol": 220.1, "LDA": 230.0, "HSE06": 220.4, "methods_agree_on_the_sign": "yes"}, "the wurtzite phase's gap, in eV": {"r²SCAN+rVV10": -0.02, "r²SCAN": -0.02, "PBEsol": -0.04, "LDA": -0.04, "HSE06": -0.03, "methods_agree_on_the_sign": "too close to tell"}, "the wurtzite phase's last filled and first empty levels, in eV": {"HSE06": [0.07, 0.04]}}, "phases": {"wurtzite": {"search": "PET-MAD relaxed 17 starts, of which 17 kept this phase, and r²SCAN+rVV10 refined 1.", "r²SCAN+rVV10": {"a_A": 3.055, "c_A": 5.06, "c_over_a": 1.656, "mean_u": 0.3771, "least_and_most_buckling_of_a_column_A": [0.47, 0.68], "volume_per_cation_site_A3": 20.44, "by_element": {"Al": {"coordination": 4.0, "bond_A": 1.866, "bader_charge_e": 2.5}, "Zr": {"coordination": 3.9, "bond_A": 2.024, "bader_charge_e": 2.28}, "N": {"coordination": 3.9, "bond_A": 1.872, "bader_charge_e": -2.44}}, "mean_stress_in_the_plane_GPa": -14.4}, "r²SCAN": {"a_A": 3.058, "c_A": 5.067}, "PBEsol": {"a_A": 3.063, "c_A": 5.072}, "LDA": {"a_A": 3.04, "c_A": 5.03}, "gap_eV": {"r²SCAN+rVV10": 2.84, "r²SCAN": 2.85, "PBEsol": 2.39, "LDA": 2.37, "HSE06": 3.68}, "lowest_sites_found": [{"what": "cation vacancy", "bonded_sites": ["N", "N", "N", "N"], "nearest_dopant_A": 3.1}]}, "layered hexagonal (held flat)": {"r²SCAN+rVV10": {"a_A": 3.055, "c_A": 4.657, "c_over_a": 1.525, "mean_u": 0.5, "least_and_most_buckling_of_a_column_A": [0.0, 0.0], "volume_per_cation_site_A3": 18.82, "by_element": {"Al": {"coordination": 3.2, "bond_A": 1.771, "bader_charge_e": 2.52}, "Zr": {"coordination": 3.8, "bond_A": 1.98, "bader_charge_e": 2.3}, "N": {"coordination": 3.1, "bond_A": 1.78, "bader_charge_e": -2.46}}, "mean_stress_in_the_plane_GPa": -49.1}, "r²SCAN": {"a_A": 3.058, "c_A": 4.69}, "PBEsol": {"a_A": 3.063, "c_A": 4.633}, "LDA": {"a_A": 3.04, "c_A": 4.577}, "gap_eV": {"r²SCAN+rVV10": 2.9, "r²SCAN": 2.96, "PBEsol": 2.39, "LDA": 2.35, "HSE06": 3.66}, "last_filled_and_first_empty_levels'_shifts_from_the_wurtzite_phase_eV": {"HSE06": [0.16, 0.15]}}}, "r²SCAN+rVV10_structure_of_the_wurtzite_phase": {"cell_A": [[9.164, 0.0, 0.0], [0.0, 10.581, 0.0], [0.0, 0.0, 10.119]], "fractional_positions": {"Al": "0.0000 0.0032 0.0012; 0.1635 0.2543 0.0005; 0.0013 0.1667 0.2500; 0.1637 0.4182 0.2493; 0.9955 0.0004 0.5012; 0.1630 0.2565 0.5026; 0.9992 0.1693 0.7528; 0.1633 0.4192 0.7559; 0.9906 0.4996 0.9974; 0.1653 0.7474 0.0003; 0.0038 0.6647 0.2497; 0.1621 0.9133 0.2444; 0.9992 0.4990 0.5004; 0.1624 0.7449 0.5010; 0.0006 0.6661 0.7486; 0.1615 0.9157 0.7580; 0.3307 0.0009 0.0033; 0.5008 0.2502 0.0055; 0.3289 0.1695 0.2458; 0.4952 0.4096 0.2532; 0.5034 0.2509 0.4988; 0.3305 0.1664 0.7603; 0.3326 0.5013 0.0050; 0.4958 0.7521 0.9920; 0.3283 0.6665 0.2516; 0.5001 0.9178 0.2443; 0.3307 0.5015 0.4985; 0.5052 0.7443 0.5022; 0.3302 0.6709 0.7500; 0.5035 0.9149 0.7566; 0.6680 0.0001 0.9993; 0.8319 0.2546 0.9975; 0.6680 0.1652 0.2489; 0.8373 0.4080 0.2497; 0.6723 0.9988 0.5002; 0.8341 0.2482 0.5008; 0.6700 0.1618 0.7521; 0.8405 0.4178 0.7525; 0.8384 0.7543 0.9913; 0.8371 0.9197 0.2491; 0.6735 0.5006 0.4911; 0.8338 0.7497 0.5008; 0.6738 0.6706 0.7606; 0.8359 0.9180 0.7501", "Zr": "0.3323 0.9993 0.5000; 0.5079 0.4191 0.7557; 0.6677 0.6588 0.2198", "N": "0.0016 0.0026 0.1879; 0.1643 0.2526 0.1881; 0.0025 0.1657 0.4390; 0.1655 0.4191 0.4366; 0.0020 0.0025 0.6876; 0.1683 0.2517 0.6904; 0.0013 0.1663 0.9383; 0.1653 0.4208 0.9418; 0.9972 0.5002 0.1877; 0.1663 0.7477 0.1872; 0.9980 0.6645 0.4370; 0.1533 0.9090 0.4321; 0.0039 0.5015 0.6850; 0.1654 0.7538 0.6868; 0.0017 0.6671 0.9341; 0.1652 0.9154 0.9435; 0.3299 0.0009 0.1949; 0.4985 0.2441 0.1919; 0.3310 0.1793 0.4335; 0.4989 0.4171 0.4463; 0.3316 0.9980 0.7030; 0.4992 0.2348 0.6845; 0.3303 0.1664 0.9450; 0.4849 0.4098 0.9463; 0.3325 0.5005 0.1937; 0.4803 0.7566 0.1794; 0.3336 0.6692 0.4391; 0.5123 0.9095 0.4324; 0.3229 0.5069 0.6844; 0.5013 0.7497 0.6898; 0.3307 0.6667 0.9354; 0.4972 0.9215 0.9409; 0.6680 0.9978 0.1870; 0.8352 0.2438 0.1870; 0.6669 0.1643 0.4373; 0.8387 0.4115 0.4382; 0.6672 0.9969 0.6870; 0.8318 0.2486 0.6863; 0.6652 0.1660 0.9384; 0.8440 0.4096 0.9291; 0.6658 0.4783 0.2108; 0.8535 0.7589 0.1794; 0.6697 0.6680 0.4353; 0.8345 0.9160 0.4367; 0.6859 0.5112 0.6791; 0.8369 0.7535 0.6877; 0.6672 0.6831 0.9437; 0.8365 0.9225 0.9354"}}, "run_times": ["one phase's search with PET-MAD, and its r²SCAN+rVV10 relaxations in our DFT code, 2 runs (95 atoms): 582 to 1,042 s each on 4 vCPUs (AMD EPYC).", "one phase's r²SCAN+rVV10 relaxations in our DFT code as a clamped film, with starts and steps from PET-MAD (95 atoms): 164 s on 4 vCPUs (AMD EPYC).", "one route's r²SCAN+rVV10 relaxations and elastic bands in our DFT code, with starts and steps from PET-MAD (95 atoms): 764 s on 4 vCPUs (AMD EPYC).", "r²SCAN+rVV10 single points in our DFT code, with a search for lower electronic states and Bader charges (95 atoms): 376 s on 8 vCPUs (AMD EPYC 9755).", "the phases, bands and saddle relaxed again in r²SCAN, in our DFT code, with steps from PET-MAD (95 atoms): 375 s on 8 vCPUs (AMD EPYC 9755).", "r²SCAN single points in our DFT code, with a search for lower electronic states (95 atoms): 183 s on 8 vCPUs (AMD EPYC 9755).", "the phases, bands and saddle relaxed again in PBEsol, in our DFT code, with steps from PET-MAD (95 atoms): 301 s on 8 vCPUs (AMD EPYC 9755).", "PBEsol single points in our DFT code, with a search for lower electronic states (95 atoms): 35 s on 8 vCPUs (AMD EPYC 9755).", "the phases, bands and saddle relaxed again in LDA, in our DFT code, with steps from PET-MAD (95 atoms): 374 s on 8 vCPUs (AMD EPYC 9755).", "LDA single points in our DFT code, with a search for lower electronic states (95 atoms): 36 s on 8 vCPUs (AMD EPYC 9755).", "HSE06 single points in our DFT code, with a search for lower electronic states (95 atoms): 22 s on one H100."]}